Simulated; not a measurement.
{"formula": "Mg2GaSbO6", "space_group": "R3", "property": "second-order optical susceptibility", "method": {"name": "r²SCAN perturbation theory to third order, for the electrons at low frequency with the ions held", "program": "The DFT code, with our own scripts for the figures over directions", "known_error": "In our tests on 17 crystals with gaps over 1.5 eV in r²SCAN, a main entry was typically 15% from the one measured with infrared light and at worst 3 times it, in NaNO₂, and small entries were far rougher."}, "notes": ["The response has local fields but no excitons, and keeps r²SCAN's own gap, which is about 3.5 eV on its k-mesh, though a mesh can miss the band edges.", "d is half of χ⁽²⁾, in Voigt's notation with x along a and z along c. Symmetry, and Kleinman's at low frequency, gives the entries that aren't listed, and all change sign in the inverted crystal.", "A powder's d is Kurtz and Perry's root mean square over orientations, which ignores phase matching. The largest d is a size, without its sign.", "The values leave out spin–orbit coupling.", "The remaining notes are on the crystal's structure and ground state.", "The gap in r²SCAN is typically 20 to 30% too narrow, by our tests."], "structure": {"cell": {"a": 5.124, "c": 13.675}, "sites": [["Mg", "3a", 0, 0, 0], ["Mg", "3a", 0, 0, 0.497], ["Ga", "3a", 0, 0, 0.2114], ["Sb", "3a", 0, 0, 0.7055], ["O", "9b", 0.0425, 0.6858, 0.2749], ["O", "9b", 0.0426, 0.3545, 0.7745]], "relaxed_in": "r²SCAN", "starting_structure": "a calculated one, made by putting other elements into a structure from the Materials Project or the Crystallography Open Database and relaxing it with the learned potential PET-OMat"}, "values": {"powder_d_pm_per_V": 1.72, "largest_d_with_pump_and_harmonic_polarised_alike_pm_per_V": 2.96, "light_polarised_for_that_d": "along c", "d_pm_per_V": {"d33": -2.96, "d22": 1.18, "d11": 0.6, "d31": -0.47}, "refractive_indices_for_light_polarised": {"across c": 1.914, "along c": 1.918}, "miller_ratio_pm_per_V": 0.091}, "ground_state": {"method": "r²SCAN", "program": "dft", "energy_above_hull_meV_per_atom": 28, "magnetic_order": "none"}, "notes_on_the_results": {"notes": ["Miller's ratio is the powder's d over the cube of the mean linear susceptibility. The run bounds its own numerical error at 0.01 pm/V in an entry of d."]}, "run_times": {"this_property": ["r²SCAN DFPT Raman tensors and χ⁽²⁾ with their ground state (10 atoms, 3×3×3 k-mesh, 5×5×5 k-mesh for the density and further k-points of its own for the field's response): 31 s on 16 vCPUs (AMD EPYC)."]}}